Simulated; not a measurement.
{"formula": "Mg2In2Sn", "space_group": "C2/c", "property": "orbital make-up of the electronic states", "method": {"name": "r²SCAN, with Löwdin's projections of the states", "program": "our DFT code", "known_error": "In our tests on 61 crystals, our DFT code and VASP agreed within 0.05 eV on a centre and 1 point on a share nine times in ten, but another choice of orbitals often changes a share by 10 to 60% of itself, and typically moves a centre by 0.1 eV, or by 0.3 for an early metal's d and 0.7 for a metal's p."}, "notes": ["Our DFT code projects the states on free atoms' orbitals, made orthogonal by Löwdin's method, and our own script averages over energy, so counts and shares are approximate.", "A shell's centre is the mean energy of the middle 80% of its filled states, over all its element's atoms, and its marks are the means around their 10% and 90% points. Its count includes its share of the bonds, so a formally empty shell has one too.", "Energies are from the Fermi level, and states are counted down to −17 eV. A shell may have gaps between its marks, so its centre is a mean and needn't be a level. Weight in a distant band can pull a mark far out, and the centre too.", "Densities of states are of both spins, and are converged to about 5%, except beside narrow peaks and in dips. Those at the Fermi level are averaged over about 0.1 eV, so beside a steep edge they take in its tail.", "The rest of the states lies in shells that aren't named, such as most elements' outer s, or in no orbital, as between the atoms. Most metals' empty p shells aren't projected on, so their neighbours' counts and shares take in part of that weight.", "These states are calculated without spin–orbit coupling, which would split In 5p and Sn 5p."], "values": {"filled_shells": {"In 5s": {"electrons_per_atom": 1.5, "centre_eV": -5.09, "lower_mark_eV": -7.9, "upper_mark_eV": -1.3}, "In 5p": {"electrons_per_atom": 2.3, "centre_eV": -2.84, "lower_mark_eV": -7.2, "upper_mark_eV": -0.4}, "Sn 5s": {"electrons_per_atom": 1.7, "centre_eV": -7.3, "lower_mark_eV": -9.2, "upper_mark_eV": -2.5}, "Sn 5p": {"electrons_per_atom": 3.3, "centre_eV": -2.82, "lower_mark_eV": -6.0, "upper_mark_eV": -0.8}}, "states_at_the_fermi_level_per_eV_per_atom": 0.37, "mean_states_per_eV_per_atom_in_ranges_from_the_fermi_level": {"−1.5 to 0 eV": 0.39, "−0.3 to 0 eV": 0.38, "0 to 0.3 eV": 0.4, "0 to 1.5 eV": 0.42}, "shares_at_the_fermi_level_percent": {"In 5p": 51, "Sn 5p": 19, "In 5s": 11, "Sn 5s": 4, "the rest": 14}, "states_at_the_fermi_level_per_eV_per_atom_of_its_element": {"In 5s": 0.11, "In 5p": 0.47, "Sn 5s": 0.079, "Sn 5p": 0.36}}, "structure": {"cell": {"a": 14.506, "b": 5.104, "c": 8.071, "beta": 121.78}, "sites": [["Mg", "8f", 0.0789, 0.1887, 0.1678], ["In", "8f", 0.1822, 0.3101, 0.6099], ["Sn", "4e", 0, 0.6891, 0.25]], "relaxed_in": "r²SCAN", "starting_structure": "a calculated one from the Alexandria database"}, "ground_state": {"method": "r²SCAN", "program": "our DFT code", "energy_above_hull_meV_per_atom": 111, "magnetic_order": "none"}, "notes_on_the_results": {"notes": ["Within 1.5 eV of the Fermi level the density of states, per eV and atom and averaged over about 0.1 eV, is highest (0.50) at the upper end of that range. Within 1.5 eV of the Fermi level it is lowest (0.36) at −1.00 eV."]}, "run_times": {"this_property": ["Our DFT code, r²SCAN single point with density of states (10 atoms, 8×8×8 k-mesh, 14×14×14 k-mesh for the density of states): 80 s on 16 vCPUs (AMD EPYC)."]}}